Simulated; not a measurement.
{"formula": "Mn2Au6In", "space_group": "C2/m", "property": "relaxed structure and formation energy", "method": {"name": "r²SCAN", "program": "dft", "known_error": "On magnetic metals in our tests, it missed measured formation enthalpies by 0.08 eV per atom and volumes by 2% on average. Its competing phases and elements may have used any of our builds. Put on one zero, their energies agreed within 0.13 meV per atom in nine of ten, but about one magnetic run in fifty ended in another state."}, "notes": ["A learned potential took the relaxation's first steps, and DFT finished it. No distortion of lower symmetry was looked for, except any that an order of spins or orbitals brings, so the crystal may be unstable against one.", "The values with spin–orbit coupling rest on a further run, with no atom moved and the spins started along c. All the others leave it out.", "The hull is built from a list of measured and predicted phases of these elements, in the same method. Most of those were relaxed by a learned potential and then loosely by DFT, which in a few left the potential's cell as it was.", "In our tests the cohesive energies of 22 transition metals missed by 0.4 eV per atom on average, and a compound carries its elements' errors in proportion.", "The states at the Fermi level are averaged over about 0.1 eV.", "A label such as Au1 counts that element's sites, in the structure's order.", "The formation energy is relative to antiferromagnetic δ-Mn (lower in r²SCAN than its usual form), fcc Au and tetragonal In.", "Our list of phases has no other structure of this formula, so none was compared.", "r²SCAN can give a metal moments that are too large, or that the real one lacks, and can choose the wrong order."], "caution": "Some of these results are doubtful; see the notes after them.", "structure": {"cell": {"a": 4.894, "b": 14.832, "c": 4.983, "beta": 118.77}, "sites": [["Mn", "4g", 0, 0.1665, 0], ["Au", "4i", 0.3279, 0, 0.1673], ["Au", "8j", 0.1613, 0.3289, 0.3233], ["In", "2c", 0, 0, 0.5]], "relaxed_in": "r²SCAN", "before_relaxation": {"source": "a calculated one from the Alexandria database", "space_group": "C2/m", "cell": {"a": 4.891, "b": 14.876, "c": 5.048, "beta": 118.37}, "sites": [["Mn", "4g", 0, 0.1663, 0], ["Au", "4i", 0.3278, 0, 0.1676], ["Au", "8j", 0.1599, 0.3281, 0.3208], ["In", "2c", 0, 0, 0.5]]}}, "values": {"formation_energy_eV_per_atom": -0.225, "energy_above_hull_meV_per_atom": 42, "cohesive_energy_eV_per_atom": 3.49, "band_gap_eV": 0.0, "states_at_fermi_level_per_eV_per_atom": 0.36, "unenhanced_sommerfeld_coefficient_mJ_per_K2_per_mol_of_atoms": 0.85, "density_g_per_cm3": 14.73, "volume_Å3_per_atom": 17.61, "magnetic_order": "ferromagnetic", "kind_of_order_is_decided_in_this_method": false, "net_moment_μB_per_formula_unit": 8.6, "formation_energy_with_spin_orbit_eV_per_atom": -0.233, "band_gap_with_spin_orbit_eV": 0.0, "states_at_fermi_level_with_spin_orbit_per_eV_per_atom": 0.34, "dimensions_of_bonding": 3, "is_polar": false, "nearest_neighbours_Å": {"Mn–Au": 2.79, "Au–In": 2.81}, "neighbours": {"Mn": "10 Au at 2.79 to 2.96 Å", "Au1": "3 In (1 at 2.81, 1 at 2.88 and 1 at 2.91 Å), 5 Au (1 at 2.82, 1 at 2.88 and 3 at 2.91 Å) and 2 Mn at 2.84 Å", "Au2": "4 Mn at 2.79 to 2.96 Å, 5 Au at 2.80 to 2.91 Å and 1 In at 2.93 Å", "In": "10 Au at 2.81 to 2.93 Å"}, "shortest_distances_of_other_pairs_Å": {"Mn–Mn": 3.48, "Mn–In": 3.51}, "lowest_mixture_of_other_formulas": [{"formula": "MnAu2", "space_group": "I4/mmm", "share_of_atoms": 0.5, "formation_energy_eV_per_atom": -0.299, "structure_is_from": "the Materials Project"}, {"formula": "MnAu4", "space_group": "I4/m", "share_of_atoms": 0.278, "formation_energy_eV_per_atom": -0.199, "structure_is_from": "the Materials Project"}, {"formula": "AuIn", "space_group": "Cmcm", "share_of_atoms": 0.222, "formation_energy_eV_per_atom": -0.28, "structure_is_from": "our own calculations"}], "energy_above_that_mixture_meV_per_atom": 42}, "notes_on_the_results": {"notes": ["The magnetic order is undecided, since the lowest states are too close to rank with confidence."]}, "run_times": {"relaxation_and_ground_state": ["The learned potential PET-OMat, first guess at the structure, which DFT may not use (9 atoms): 12 s on 4 vCPUs (AMD EPYC).", "r²SCAN single point (9 atoms, 60 k-points, spin-polarised): 13 s on 4 vCPUs (AMD EPYC).", "r²SCAN single point, 17 runs (spin-polarised): from 10 s (9 atoms, 240 k-points, light settings) to 62 s (18 atoms, 300 k-points) on 16 vCPUs, summing to 6.8 min.", "r²SCAN relaxation, 3 runs (spin-polarised): from 25 s (9 atoms, 320 k-points, 4 steps) to 95 s (18 atoms, 300 k-points, 4 steps) on 16 vCPUs (AMD EPYC), summing to 2.6 min.", "r²SCAN single point with band energies (9 atoms, 600 k-points, bands at 473 k-points, spin-polarised): 37 s on 16 vCPUs (AMD EPYC).", "r²SCAN single point with density of states (9 atoms, 120 k-points, 960-point k-mesh for the density of states, spin-polarised): 18 s on 16 vCPUs (AMD EPYC).", "r²SCAN+SOC single point with density of states (9 atoms, 120 k-points, 960-point k-mesh for the density of states): 58 s on 16 vCPUs (AMD EPYC).", "Together these used 3.0 vCPU-hours."]}}